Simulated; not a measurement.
{"formula": "BaCu4P2", "space_group": "Cmmm", "property": "band gap", "method": {"name": "HSE06, without phonons or spin–orbit coupling", "program": "dft", "known_error": "In our tests HSE06 closed several narrow gaps, of up to 0.3 eV, and an optical one of 0.75 eV. A zero can also be false where the real crystal has a lower symmetry."}, "values": {"band_gap_eV": 0.0}, "structure": {"cell": {"a": 3.958, "b": 15.211, "c": 4.027}, "sites": [["Ba", "2a", 0, 0, 0], ["Cu", "4i", 0, 0.307, 0], ["Cu", "4j", 0, 0.2007, 0.5], ["P", "4j", 0, 0.3756, 0.5]], "relaxed_in": "r²SCAN", "starting_structure": "a calculated one from the Open Quantum Materials Database"}, "ground_state": {"method": "r²SCAN", "program": "dft", "energy_above_hull_meV_per_atom": 0, "band_gap_eV": 0.0, "magnetic_order": "none"}, "run_times": {"this_property": ["HSE06 single point with band energies (7 atoms, 189 k-points, bands at 12 k-points): 24 s on 16 vCPUs (AMD EPYC)."]}}